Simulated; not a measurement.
{"formula": "La2OSeF2", "space_group": "R-3m", "property": "refractive index and optical absorption", "method": {"name": "r²SCAN by independent particles, moved to HSE06's gap, without excitons, local fields, phonons or spin–orbit coupling", "program": "dft", "known_error": "In our tests on 54 crystals with direct gaps over 1.2 eV, it missed the refractive index measured below the gap by 3% on average, while Abbe numbers were about a quarter too high, and absorption near the edge was often only half the measured."}, "notes": ["r²SCAN misplaces the f levels of La, so the transitions from or to them are unreliable.", "The onsets share the error of HSE06's gap. In our tests on 150 semiconductors to which it gave 1 to 4 eV, HSE06 missed the measured gap by 0.3 eV on average, and was up to about 1 eV too narrow in ionic ones.", "Coordinates of k are in the reciprocal axes of the conventional cell.", "The remaining notes are on the crystal's structure and ground state.", "The gap in r²SCAN is typically 20 to 30% too narrow, by our tests."], "caution": "Some of these results are doubtful; see the notes after them.", "structure": {"cell": {"a": 4.154, "c": 44.635}, "sites": [["La", "6c", 0, 0, 0.1332], ["La", "6c", 0, 0, 0.2934], ["O", "6c", 0, 0, 0.1862], ["Se", "6c", 0, 0, 0.4207], ["F", "6c", 0, 0, 0.0358], ["F", "6c", 0, 0, 0.348]], "relaxed_in": "r²SCAN", "starting_structure": "a calculated one from the Open Quantum Materials Database"}, "values": {"refractive_index_at_long_wavelengths": 2.1, "electronic_permittivity": 4.42, "refractive_index_at_589_nm": 2.17, "refractive_index_at_589_nm_by_polarisation": {"across c": 2.16, "along c": 2.19}, "birefringence_at_long_wavelengths": 0.034, "birefringence_at_589_nm": 0.035, "abbe_number": 23, "onset_of_direct_absorption_at_1_per_μm_eV": 4.14, "onset_above_band_gap_eV": 0.37, "onset_of_direct_absorption_at_10_per_μm_eV": 4.56, "direct_absorption_at_589_nm_per_μm": 0, "efficiency_of_an_ideal_solar_cell_0.5_μm_thick_by_direct_absorption_percent": 0.0}, "ground_state": {"method": "r²SCAN", "program": "dft", "energy_above_hull_meV_per_atom": 16, "magnetic_order": "none"}, "notes_on_the_results": {"notes": ["Every transition is moved up by 0.81 eV, which makes the least direct gap 4.01 eV, as in HSE06. The band gap in HSE06 is 3.76 eV, and without phonons nothing is absorbed between the two.", "The transition across r²SCAN's least direct gap, at the zone-boundary point k = (0, 0, 1.5), is forbidden or nearly so: its Kane energy 2|p|²/m is under 0.01 eV. The first transition at that point whose mean Kane energy is 1 eV or more lies 0.52 eV higher.", "Some polarisation reaches 1 per μm at 4.09 eV, and at 4.37 eV all of them do, a spread of 0.27 eV. By axis, it is first reached at 4.09 eV across c and 4.37 eV along c.", "Up to 11 eV, the mean ε₂, smoothed, has peaks of 7.0 at 7.8 eV and 4.1 at 10.2 eV.", "Spin–orbit coupling, which is left out, narrows the least direct gap by 0.14 eV, and may move the onsets by as much.", "The remaining notes are on the crystal's structure and ground state.", "The crystal lies 16 meV per atom above another structure of this formula, one from OQMD in space group P6_3/m."]}, "run_times": {"this_property": ["HSE06 single point with band energies (12 atoms, 25 k-points, bands at 3 k-points): 28 s on 16 vCPUs (AMD EPYC).", "r²SCAN single point with independent-particle optics, 2 runs (12 atoms, 100 k-points): 17 s (1 k-point for the optics, 70 empty bands) and 8.4 min (93 empty bands) on 4 vCPUs (AMD EPYC).", "Together these used 42 vCPU-minutes."]}}